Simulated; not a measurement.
{"formula": "BaHoFe4O7", "space_group": "P1", "property": "a calculation that gave no result", "of": {"calculation": "the spins' linear response", "settings": {"transition": "Curie", "functional": "r2SCAN"}}, "method": {"name": "the spins' linear response, for the crystal as relaxed in r²SCAN+U (U = 2.5 eV on Fe)", "program": "our DFT code"}, "notes": ["The remaining notes are on the crystal's structure and ground state.", "Ho is calculated as trivalent, with its 4f electrons held in the core, so their moment and levels are left out. Its PAW file is pslibrary's, regenerated with an added f projector that was set by agreement with VASP.", "In our tests on oxides, the gap in r²SCAN with a U missed measured ones by 0.5 eV on average, and was about as often too wide as too narrow.", "r²SCAN+U can choose the wrong magnetic order, or give one to a crystal that really has none.", "With a U, an order of the d orbitals can distort a crystal far more than it really does."], "caution": "The crystal's structure or ground state is in some doubt; see the notes after the results.", "structure": {"cell": {"a": 6.155, "b": 6.308, "c": 6.315, "alpha": 118.41, "beta": 118.27, "gamma": 91.66}, "sites": [["Ba", "1a", 0, 0, 0], ["Ho", "1a", 0.7381, 0.2415, 0.5003], ["Fe", "1a", 0.3498, 0.6381, 0.7592], ["Fe", "1a", 0.3797, 0.6104, 0.3001], ["Fe", "1a", 0.3857, 0.1307, 0.7508], ["Fe", "1a", 0.8723, 0.6403, 0.2528], ["O", "1a", 0.4196, 0.4151, 0.4699], ["O", "1a", 0.4662, 0.011, 0.0197], ["O", "1a", 0.4977, 0.5099, 0.0188], ["O", "1a", 0.5569, 0.9714, 0.5512], ["O", "1a", 0.959, 0.5595, 0.5286], ["O", "1a", 0.982, 0.4746, 0.9975], ["O", "1a", 0.9972, 0.999, 0.4343]], "relaxed_in": "r²SCAN+U (U = 2.5 eV on Fe)", "starting_structure": "a calculated one from the Materials Project"}, "ground_state": {"method": "r²SCAN+U", "program": "our DFT code", "energy_above_hull_meV_per_atom": 47, "magnetic_order_without_4f_moments": "ferrimagnetic", "kind_of_order_is_decided_in_this_method": false}, "notes_on_the_results": {"notes": ["The calculation in r²SCAN gave no ordering temperature. The response leaves out the U with which the crystal was relaxed. In this calculation its electrons settled in a metallic state, which is probably not their lowest, so there are no values.", "The remaining notes are on the crystal's structure and ground state.", "The crystal's relaxation began in space group I-4 with 13 atoms in the primitive cell, and didn't keep that symmetry.", "Another structure of this formula, one from the Materials Project in space group P2_1, lies 6 meV per atom below the crystal.", "The lowest calculated mixture of competing phases rests on the fitted energy of Fe, with which that metal's compounds are usually off by 0.1 eV for each of its atoms, and seldom by over 0.3. Alloys and other metal-rich compounds of Fe are left out in r²SCAN+U, and one of them might lower the mixture.", "The magnetic order is undecided, since the lowest states are too close to rank with confidence."]}, "run_times": {"this_calculation": ["Our DFT code, r²SCAN single point (26 atoms, 60 k-points, spin-polarised, light settings): 80 s on 16 vCPUs (AMD EPYC)."]}}